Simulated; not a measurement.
{"formula": "Zr4SnGe", "space_group": "P4/mcc", "property": "Bader charges", "method": {"name": "r²SCAN, with Bader's analysis of the density", "program": "our DFT code", "known_error": "In our tests on over 100 crystals, our DFT code's and VASP's mean charges of an element differed by 0.01 e in the median, and by about 0.3 e at most, in perchlorates, where our DFT code's match a calculation with all the electrons."}, "notes": ["A Bader charge is not an oxidation state: in a salt it's usually smaller, and in an alloy it also counts how the atoms share the space.", "Our own script averages the atoms' charges, and gives any maximum of the density on a bond between two like atoms of a non-metal or metalloid to those atoms.", "Electrons between the atoms, as in an electride, count as an atom's unless the density has a maximum there.", "The values leave out spin–orbit coupling."], "structure": {"cell": {"a": 6.797, "c": 5.577}, "sites": [["Zr", "8m", 0.1625, 0.3562, 0], ["Sn", "2a", 0, 0, 0.25], ["Ge", "2c", 0.5, 0.5, 0.25]], "relaxed_in": "r²SCAN", "starting_structure": "a calculated one from the Alexandria database"}, "values": {"mean_charges_e": {"Zr": 0.78, "Sn": -1.45, "Ge": -1.69}, "mean_basin_volumes_Å3": {"Zr": 19.6, "Sn": 27.0, "Ge": 23.3}}, "ground_state": {"method": "r²SCAN", "program": "our DFT code", "energy_above_hull_meV_per_atom": 56, "magnetic_order": "none"}, "run_times": {"this_property": ["Our DFT code, r²SCAN single point with Bader charges (12 atoms, 350 k-points): 33 s on 4 vCPUs (AMD EPYC)."]}}